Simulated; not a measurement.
{"formula": "BiCuSCl2", "space_group": "Cmcm", "property": "dielectric response", "method": {"name": "r²SCAN perturbation theory, at 0 K", "program": "dft", "known_error": "In our tests of r²SCAN on salts of Pb or Bi, without spin–orbit coupling, no electronic permittivity under 10 was compared with a measurement."}, "notes": ["Our six compounds of Cu had electronic permittivities 15 to 38% too high.", "The indices and the reflectance, at normal incidence, hold well below the gap and above the vibrations, and the polarisability is by Clausius and Mossotti's relation. A single permittivity is a mean over directions, and the single index and the reflectance follow from the mean electronic permittivity. The principal indices are listed lowest first, and the birefringence is their spread.", "Tensors have x along a and y in the plane of a and b, and a Born tensor is that of the atom at its site's listed position, with a row for each direction of the field.", "The listed frequencies are harmonic, at Γ and transverse, with each degenerate set given once, and a negative one is imaginary. Stability away from Γ wasn't calculated.", "The remaining notes are on the crystal's structure and ground state.", "r²SCAN binds monovalent Cu in halides too weakly against divalent Cu and the metal, by 0.3 to 0.5 eV for each Cu atom in our tests against measurement. So it makes the real CuCl, CuBr and CuI unstable, and halides with less Cu too stable.", "The ground state's two gaps alone don't show whether spin–orbit coupling has inverted the bands.", "r²SCAN puts Cu's and Ag's filled d levels too high, so such a compound's gap is typically 1 to 2 eV too narrow, and can close.", "With spin–orbit coupling a gap in r²SCAN is usually too narrow, unless the bands are inverted, so it needn't be nearer the real one than the gap without."], "caution": "Some of these results are doubtful; see the notes after them.", "structure": {"cell": {"a": 4.04, "b": 12.805, "c": 8.482}, "sites": [["Bi", "4c", 0, 0.2971, 0.25], ["Cu", "4a", 0, 0, 0], ["S", "4c", 0, 0.9365, 0.25], ["Cl", "8f", 0, 0.3527, 0.5623]], "relaxed_in": "r²SCAN", "starting_structure": "a measured one from the Crystallography Open Database"}, "values": {"static_permittivity": null, "electronic_permittivity": 7.73, "ionic_permittivity": null, "refractive_index": 2.78, "principal_refractive_indices": [2.67, 2.708, 2.955], "birefringence": 0.286, "reflectance_below_the_gap": 0.222, "electronic_polarisability_Å3_per_formula_unit": 18.1, "static_permittivity_tensor": null, "electronic_permittivity_tensor": [[8.73, 0, 0], [0, 7.13, 0], [0, 0, 7.33]], "born_charges_e": [{"site": "Bi", "mean": 4.59, "tensor": [[5.49, 0, 0], [0, 2.98, 0], [0, 0, 5.3]]}, {"site": "Cu", "mean": 1.01, "tensor": [[1.32, 0, 0], [0, 1.3, 0.43], [0, -0.21, 0.42]]}, {"site": "S", "mean": -1.49, "tensor": [[-3.2, 0, 0], [0, -1.14, 0], [0, 0, -0.13]]}, {"site": "Cl", "mean": -2.05, "tensor": [[-1.8, 0, 0], [0, -1.57, 0.34], [0, 0.12, -2.79]]}], "infrared_active_frequencies_cm-1": [-44, -29, -17, 62, 75, 115, 127, 132, 169, 240, 260, 291, 315], "permittivity_that_each_adds": null, "other_optical_frequencies_cm-1": [-36, 39, 67, 80, 102, 123, 128, 131, 145, 183, 228, 240, 285, 305], "highest_polar_longitudinal_frequency_cm-1": 315}, "ground_state": {"method": "r²SCAN", "program": "dft", "energy_above_hull_meV_per_atom": 31, "magnetic_order": "none"}, "notes_on_the_results": {"notes": ["The least direct gap is only 0.77 eV in r²SCAN, whose gaps are usually too narrow, and spin–orbit coupling is left out, so the electronic permittivity and the figures that follow from it may be far off.", "The static permittivity is too unsure to count as a result. A vibration at Γ is imaginary, at 44i cm⁻¹, so in r²SCAN the crystal would distort, unless zero-point motion or heat holds it. The ions' response holds only at a minimum. Moving the atoms along the vibration at 44i cm⁻¹ would lower the space group to Ama2. From the electrons and the real vibrations alone, the static permittivity would be 37.1 along a, 10.2 along b and 30.7 along c, with a mean of 26.0. That leaves out a polar vibration that came out imaginary or at zero, so a real crystal's value may be far higher for a field along that vibration's dipole.", "The lowest optical vibration's kinetic energy is 75% Cu and 21% Cl, and the highest one's 76% S and 21% Cu.", "Spin–orbit coupling may invert the bands, and these values, which leave it out, could then be far off.", "The structure's symmetry forbids piezoelectricity."]}, "run_times": {"this_property": ["r²SCAN DFPT Γ-point phonons, permittivity and Born charges with their ground state (10 atoms, 162 k-points, further k-points of its own for the field's response): 4.1 min on 4 vCPUs (AMD EPYC)."]}}